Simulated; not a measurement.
{"formula": "YAgTe2", "space_group": "P-42_1m", "property": "Seebeck coefficient against doping and temperature", "of": {"carriers": "holes"}, "method": {"name": "Boltzmann equation at a constant relaxation time, on r²SCAN's bands with spin–orbit coupling and without rVV10", "program": "The DFT code and BoltzTraP2 26.3.1", "known_error": "In our only tests with gaps over 1 eV in r²SCAN, on three oxides and TiCoSb, whose gaps reach 2.2 eV, it fell short of all 14 measured coefficients, typically by a third."}, "notes": ["BoltzTraP2 interpolated the bands from 171 k-points that symmetry leaves distinct, and misses further points near the edges by about 2 meV.", "Each mass is that of one parabolic band with as many holes and the same conductivity or Seebeck coefficient. Those are of the holes alone, and count the undoped crystal's own among them.", "The values without an axis are for grains of all orientations side by side.", "While one sign of carrier conducts, the coefficient depends on how the relaxation time changes with energy, and not on its length. The second set of values has scattering in proportion to the density of states, which in doped crystals missed measurements by more, nearly always falling short, and sometimes had the wrong sign.", "Doping only moves the Fermi level in the static crystal's bands, which is crude at 10²¹ per cm³. Phonon drag and polarons are left out, and whether the crystal can be so doped or so heated isn't calculated.", "The remaining notes are on the crystal's structure and ground state.", "r²SCAN+rVV10 puts Cu's and Ag's filled d levels too high, so such a compound's gap is typically 0.6 to 1.1 eV too narrow, and can close."], "caution": "Some of these results are doubtful; see the notes after them.", "values": {"net_doping_per_cm3": [1e+18, 1e+19, 1e+20, 1e+21], "seebeck_coefficient_microvolt_per_K": {"300 K": [433, 248, 104, 37], "600 K": [554, 359, 183, 76], "900 K": [610, 431, 245, 113]}, "seebeck_coefficient_with_scattering_by_density_of_states_microvolt_per_K": {"300 K": [319, 151, 55, -8], "600 K": [455, 264, 109, 1], "900 K": [518, 333, 154, 19]}, "seebeck_coefficient_by_axis_microvolt_per_K": {"a": {"300 K": [428, 245, 104, 38], "600 K": [553, 358, 183, 77], "900 K": [616, 432, 246, 114]}, "c": {"300 K": [444, 255, 104, 35], "600 K": [556, 361, 182, 75], "900 K": [596, 430, 244, 113]}}, "conductivity_over_relaxation_time_1e18_per_ohm_m_s": {"300 K": [0.064, 0.62, 5.5, 42], "600 K": [0.056, 0.55, 5.2, 40], "900 K": [0.051, 0.49, 4.7, 37]}, "conductivity_over_relaxation_time_by_axis_1e18_per_ohm_m_s": {"a": {"300 K": [0.067, 0.64, 5.6, 43], "600 K": [0.057, 0.56, 5.3, 41], "900 K": [0.051, 0.5, 4.8, 38]}, "c": {"300 K": [0.06, 0.59, 5.5, 40], "600 K": [0.054, 0.54, 5.1, 38], "900 K": [0.05, 0.48, 4.6, 35]}}, "undoped_seebeck_coefficient_microvolt_per_K": {"600 K": 144, "900 K": 73}, "undoped_seebeck_coefficient_with_scattering_by_density_of_states_microvolt_per_K": {"600 K": 333, "900 K": 236}, "undoped_seebeck_coefficient_by_axis_microvolt_per_K": {"a": {"600 K": 352, "900 K": 256}, "c": {"600 K": -150, "900 K": -165}}, "undoped_conductivity_over_relaxation_time_1e18_per_ohm_m_s": {"600 K": 0.00016, "900 K": 0.01}, "undoped_conductivity_over_relaxation_time_by_axis_1e18_per_ohm_m_s": {"a": {"600 K": 0.00014, "900 K": 0.0089}, "c": {"600 K": 0.0002, "900 K": 0.014}}, "undoped_carriers_of_each_sign_per_cm3": {"600 K": 1600000000000000.0, "900 K": 1.2e+17}, "fermi_level_below_the_valence_band_top_eV": {"300 K": [-0.05, 0.01, 0.11, 0.37], "600 K": [-0.18, -0.06, 0.08, 0.35], "900 K": [-0.34, -0.16, 0.03, 0.32]}, "conductivity_mass_in_electron_masses": {"300 K": [0.44, 0.45, 0.51, 0.68], "600 K": [0.5, 0.51, 0.54, 0.71], "900 K": [0.57, 0.57, 0.59, 0.76]}, "seebeck_mass_in_electron_masses": {"300 K": [0.62, 0.67, 0.82, 1.2], "600 K": [0.8, 0.81, 0.89, 1.3], "900 K": [0.95, 0.96, 1.0, 1.4]}, "highest_power_factor_over_relaxation_time_1e10_W_per_m_K2_s": {"300 K": 6.1, "600 K": 23, "900 K": 47}, "doping_at_that_power_factor_per_cm3": {"300 K": 2e+20, "600 K": 1e+21, "900 K": 1e+21}, "seebeck_coefficient_at_that_power_factor_microvolt_per_K": {"300 K": 82, "600 K": 76, "900 K": 113}, "with_a_coefficient_of_at_least_100_microvolt_per_K": {"highest_power_factor_over_relaxation_time_1e10_W_per_m_K2_s": {"300 K": 6.0, "600 K": 21}, "doping_at_that_power_factor_per_cm3": {"300 K": 1e+20, "600 K": 4e+20}, "seebeck_coefficient_at_that_power_factor_microvolt_per_K": {"300 K": 101, "600 K": 101}}, "gap_of_these_bands_eV": 1.06}, "structure": {"cell": {"a": 7.114, "c": 4.633}, "sites": [["Ag", "2a", 0, 0, 0], ["Y", "2c", 0, 0.5, 0.2001], ["Te", "4e", 0.2026, 0.7026, 0.7129]], "relaxed_in": "r²SCAN+rVV10", "starting_structure": "a calculated one from the Materials Project"}, "ground_state": {"method": "r²SCAN+rVV10", "program": "dft", "energy_above_hull_meV_per_atom": 2, "magnetic_order": "none"}, "notes_on_the_results": {"notes": ["The undoped crystal's own electrons and holes change the coefficient by 10 μV/K or more up to 10¹⁸ per cm³ at 900 K, and the second set's often at heavier doping and lower temperature too. Those values hang on the gap, and on giving electrons and holes the same relaxation time. r²SCAN usually makes a gap too narrow. HSE06 gives these bands a gap of 1.38 eV.", "The bands have a gap of 1.06 eV, against a gap of 1.09 eV without spin–orbit coupling.", "Within 0.3 eV of their top, the valence bands have maxima at Γ (one valley), at Γ (one valley, 0.03 eV lower) and at Γ (one valley, 0.16 eV lower).", "The undoped values hang on the gap, and the coefficient above all on the assumption that electrons and holes have the same relaxation time. At 600 K they hold only for a perfect crystal, since a real one's defects can outnumber so few carriers. At 600 K the coefficient can be tens of μV/K off, since the sums count no state over 18 kT from the Fermi level. At 300 K the gap is too wide for the sums to give them.", "The highest power factor is sought among the dopings of 10¹⁷ to 10²¹ per cm³ that give the coefficient the carriers' own sign, and leave the Fermi level within 0.5 eV of the gap. At 600 and 900 K it is still rising at one of those limits. At 300 and 600 K its coefficient is under 100 μV/K in size, so the carriers' own conduction of heat would leave a poor thermoelectric.", "The remaining notes are on the crystal's structure and ground state.", "Only estimates put some other structures of this formula higher, so one may still be lower. They rest on stored DFT results in the DFT code's r²SCAN, shifted by a fit to the scale of the DFT code's r²SCAN+rVV10. Only the shift depends on structures that a learned potential relaxed."]}, "run_times": {"this_property": ["r²SCAN single point, 2 runs (8 atoms): 10 s (48 k-points) and 25 s (160 k-points) on 4 vCPUs.", "r²SCAN single point with band energies, 4 runs (8 atoms, 48 k-points): from 9 s (bands at 6 k-points) to 16 s (bands at 46 k-points) on 4 vCPUs (Intel Xeon), summing to 51 s.", "r²SCAN+SOC single point with band energies, 3 runs (8 atoms, 48 k-points): from 11 s (bands at 27 k-points) to 32 s (bands at 85 k-points) on 16 vCPUs (AMD EPYC), summing to 72 s.", "r²SCAN+SOC single point with band energies (8 atoms, 48 k-points, bands at 6 k-points): 38 s on 4 vCPUs (AMD EPYC).", "BoltzTraP2, band interpolation and Boltzmann transport (8 atoms, 18 bands, 171 irreducible k-points): 7 s on 4 vCPUs (Intel Xeon).", "BoltzTraP2, band interpolation and search for valleys (8 atoms, 18 bands, 171 irreducible k-points): 7 s on 4 vCPUs (Intel Xeon).", "Together these used 28 vCPU-minutes."]}}